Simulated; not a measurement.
{"formula": "C3H4FeO5", "space_group": "Pc", "property": "Bader charges", "method": {"name": "r²SCAN+U+rVV10 (U = 2.5 eV on Fe), with Bader's analysis of the density", "program": "our DFT code", "known_error": "In our tests on over 100 crystals, our DFT code's and VASP's mean charges of an element differed by 0.01 e in the median, and by about 0.3 e at most, in perchlorates, where our DFT code's match a calculation with all the electrons."}, "notes": ["Sites are numbered by element in the order of the structure's list, and are given only where an element's atoms differ by 0.05 e or more.", "A Bader charge is not an oxidation state: in a salt it's usually smaller, and in an alloy it also counts how the atoms share the space.", "Our own script averages the atoms' charges, and gives any maximum of the density on a bond between two like atoms of a non-metal or metalloid to those atoms.", "The remaining notes are on the crystal's structure and ground state.", "In our tests on oxides, the gap in r²SCAN with a U missed measured ones by 0.5 eV on average, and was about as often too wide as too narrow.", "r²SCAN+U+rVV10 can choose the wrong magnetic order, or give one to a crystal that really has none."], "caution": "The crystal's structure or ground state is in some doubt; see the notes after the results.", "values": {"mean_charges_e": {"Fe": 1.54, "H": 0.19, "C": 1.32, "O": -1.25}, "charges_of_unlike_sites_e": {"H1": 0.62, "H2": 0.06, "H3": 0.05, "H4": 0.04, "H5": 0.06, "H6": 0.05, "H7": 0.04, "H8": 0.62, "C1": 1.74, "C2": 1.74, "C3": 1.76, "C4": 0.44, "C5": 0.45, "C6": 1.76, "O1": -1.28, "O2": -1.26, "O3": -1.26, "O4": -1.28, "O5": -1.18, "O6": -1.26, "O7": -1.27, "O8": -1.25, "O9": -1.27, "O10": -1.19}, "mean_basin_volumes_Å3": {"Fe": 9.9, "H": 5.7, "C": 6.2, "O": 14.9}}, "structure": {"cell": {"a": 9.255, "b": 6.056, "c": 9.282, "beta": 98.91}, "sites": [["Fe", "2a", 0, 0.2462, 0], ["Fe", "2a", 0.2787, 0.255, 0.5441], ["H", "2a", 0.3795, 0.1034, 0.2084], ["H", "2a", 0.5874, 0.2163, 0.1384], ["H", "2a", 0.5636, -0.0119, 0.4986], ["H", "2a", 0.6116, 0.0703, 0.6832], ["H", "2a", 0.7034, 0.4501, 0.8776], ["H", "2a", 0.6483, 0.4284, 0.5352], ["H", "2a", 0.7327, 0.2623, 0.4141], ["H", "2a", 0.8855, 0.3983, 0.6329], ["C", "2a", 0.0531, 0.1056, 0.2996], ["C", "2a", 0.2269, 0.3943, 0.8279], ["C", "2a", 0.3605, 0.4718, 0.2956], ["C", "2a", 0.5496, 0.0492, 0.1102], ["C", "2a", 0.7302, 0.4262, 0.4626], ["C", "2a", 0.922, 0.0324, 0.725], ["O", "2a", 0.1025, 0.0686, 0.4328], ["O", "2a", 0.1025, 0.2429, 0.2203], ["O", "2a", 0.1765, 0.2589, 0.7326], ["O", "2a", 0.177, 0.4323, 0.9456], ["O", "2a", 0.3958, 0.0332, 0.1181], ["O", "2a", 0.4163, 0.4636, 0.6888], ["O", "2a", 0.4003, 0.3052, 0.373], ["O", "2a", 0.8699, 0.0251, 0.0985], ["O", "2a", 0.8794, 0.1956, 0.7917], ["O", "2a", 0.8718, 0.4808, 0.5418]], "relaxed_in": "r²SCAN+U+rVV10 (U = 2.5 eV on Fe)", "starting_structure": "a measured one from the Crystallography Open Database"}, "ground_state": {"method": "r²SCAN+U+rVV10", "program": "our DFT code", "energy_above_hull_meV_per_atom": 160, "magnetic_order": "antiferromagnetic"}, "notes_on_the_results": {"notes": ["The remaining notes are on the crystal's structure and ground state.", "The crystal's relaxation moved far from the starting structure.", "Its volume ends 5% smaller than in the measured structure from which it began. The calculation leaves out thermal and zero-point expansion."]}, "run_times": {"this_property": ["Our DFT code, r²SCAN+U+rVV10 single point with Bader charges (52 atoms, 72 k-points, spin-polarised): 4.1 min on 16 vCPUs (AMD EPYC)."]}}